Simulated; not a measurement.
{"formula": "MgN2I2", "space_group": "C2/m", "property": "Bader charges", "method": {"name": "r²SCAN+rVV10, with Bader's analysis of the density", "program": "our DFT code", "known_error": "In our tests on over 100 crystals, our DFT code's and VASP's mean charges of an element differed by 0.01 e in the median, and by about 0.3 e at most, in perchlorates, where our DFT code's match a calculation with all the electrons."}, "notes": ["A Bader charge is not an oxidation state: in a salt it's usually smaller, and in an alloy it also counts how the atoms share the space.", "Our own script averages the atoms' charges, and gives any maximum of the density on a bond between two like atoms of a non-metal or metalloid to those atoms.", "The values leave out spin–orbit coupling.", "The remaining notes are on the crystal's structure and ground state.", "The gap in r²SCAN+rVV10 is typically 20 to 30% too narrow, by our tests.", "With spin–orbit coupling a gap in r²SCAN+rVV10 is usually too narrow, so it needn't be nearer the real one than the gap without."], "values": {"mean_charges_e": {"Mg": 1.68, "N": -0.01, "I": -0.83}, "mean_basin_volumes_Å3": {"Mg": 6.5, "N": 19.7, "I": 48.9}}, "structure": {"cell": {"a": 7.175, "b": 4.149, "c": 10.142, "beta": 98}, "sites": [["Mg", "2a", 0, 0, 0], ["N", "4i", 0.0603, 0, 0.4724], ["I", "4i", 0.366, 0, 0.1664]], "relaxed_in": "r²SCAN+rVV10", "starting_structure": "a calculated one from the Alexandria database"}, "ground_state": {"method": "r²SCAN+rVV10", "program": "our DFT code", "energy_above_hull_meV_per_atom": 11, "magnetic_order": "none"}, "notes_on_the_results": {"notes": ["The basins leave out 4% of the cell, where the density is under 0.001 electrons per bohr³."]}, "run_times": {"this_property": ["Our DFT code, r²SCAN+rVV10 single point with Bader charges (5 atoms, 243 k-points): 11 s on 4 vCPUs (AMD EPYC)."]}}